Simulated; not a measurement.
{"formula": "La6Ir3Ge", "space_group": "P2_1/m", "property": "relaxed structure and formation energy", "method": {"name": "r²SCAN", "program": "our DFT code", "known_error": "On alloys and other crystals with few anions or none in our tests, it missed measured formation enthalpies by 0.05 eV per atom and volumes by 1.5% on average. Its competing phases and elements may have used any of our builds. Put on one zero, their energies agreed within 0.13 meV per atom in nine of ten, but about one magnetic run in fifty ended in another state."}, "notes": ["A learned potential took the relaxation's first steps, and DFT finished it. No distortion of lower symmetry was looked for, except any that an order of spins or orbitals brings, so the crystal may be unstable against one.", "The values with spin–orbit coupling rest on a further run, with no atom moved. All the others leave it out. In our tests on six compounds, our DFT code and VASP differed by 0.01 eV per atom on average in the coupling's effect on the formation energy.", "The hull is built from a list of measured and predicted phases of these elements, in the same method. Most of those were relaxed by a learned potential and then loosely by DFT, which in a few left the potential's cell as it was.", "In our tests the cohesive energies of 22 transition metals missed by 0.4 eV per atom on average, and a compound carries its elements' errors in proportion.", "The states at the Fermi level are averaged over about 0.1 eV.", "A label such as La1 counts that element's sites, in the structure's order.", "The formation energy is relative to double hcp La, fcc Ir and diamond Ge.", "Our list of phases has no other structure of this formula, so none was compared."], "structure": {"cell": {"a": 11.823, "b": 4.307, "c": 12.205, "beta": 108.09}, "sites": [["La", "2e", 0.0397, 0.25, 0.3961], ["La", "2e", 0.1013, 0.25, 0.9386], ["La", "2e", 0.3769, 0.25, 0.5414], ["La", "2e", 0.5797, 0.25, 0.9072], ["La", "2e", 0.7072, 0.25, 0.2385], ["La", "2e", 0.7727, 0.25, 0.7359], ["Ir", "2e", 0.0553, 0.25, 0.166], ["Ir", "2e", 0.3425, 0.25, 0.9159], ["Ir", "2e", 0.8105, 0.25, 0.501], ["Ge", "2e", 0.4514, 0.25, 0.3061]], "relaxed_in": "r²SCAN", "before_relaxation": {"source": "a calculated one from the Alexandria database", "space_group": "P2_1/m", "cell": {"a": 11.89, "b": 4.314, "c": 12.246, "beta": 108.37}, "sites": [["La", "2e", 0.0376, 0.25, 0.3941], ["La", "2e", 0.1029, 0.25, 0.9396], ["La", "2e", 0.3774, 0.25, 0.5397], ["La", "2e", 0.579, 0.25, 0.907], ["La", "2e", 0.7045, 0.25, 0.2401], ["La", "2e", 0.7727, 0.25, 0.7352], ["Ir", "2e", 0.0568, 0.25, 0.1655], ["Ir", "2e", 0.343, 0.25, 0.917], ["Ir", "2e", 0.8098, 0.25, 0.5013], ["Ge", "2e", 0.4512, 0.25, 0.305]]}}, "values": {"formation_energy_eV_per_atom": -0.782, "energy_above_hull_meV_per_atom": 14, "cohesive_energy_eV_per_atom": 5.67, "band_gap_eV": 0.0, "states_at_fermi_level_per_eV_per_atom": 0.62, "unenhanced_sommerfeld_coefficient_mJ_per_K2_per_mol_of_atoms": 1.46, "density_g_per_cm3": 8.33, "volume_Å3_per_atom": 29.54, "magnetic_order": "none", "formation_energy_with_spin_orbit_eV_per_atom": -0.756, "band_gap_with_spin_orbit_eV": 0.0, "states_at_fermi_level_with_spin_orbit_per_eV_per_atom": 0.57, "dimensions_of_bonding": 3, "is_polar": false, "nearest_neighbours_Å": {"La–Ir": 2.8, "La–Ge": 3.14}, "neighbours": {"La1": "4 Ir (2 at 2.82, 1 at 2.87 and 1 at 3.34 Å) and 6 La at 3.67 to 3.83 Å", "La2": "4 Ir (2 at 2.87, 1 at 2.95 and 1 at 2.99 Å) and 3 La (2 at 3.85 and 1 at 3.90 Å)", "La3": "2 Ir at 3.02 Å, 3 Ge (2 at 3.14 and 1 at 3.25 Å) and 7 La at 3.81 to 3.99 Å", "La4": "3 Ir (1 at 2.84 and 2 at 2.99 Å), 2 Ge at 3.31 Å and 6 La at 3.54 to 4.00 Å", "La5": "3 Ir (2 at 2.80 and 1 at 3.05 Å), 1 Ge at 3.37 Å and 6 La at 3.80 to 3.94 Å", "La6": "3 Ir (2 at 2.95 and 1 at 3.03 Å), 2 Ge at 3.33 Å and 6 La at 3.54 to 3.94 Å", "Ir1 and Ir2": "6 La at 2.80 to 2.99 Å [octahedron, angles 81 to 102°]", "Ir3": "7 La at 2.82 to 3.34 Å", "Ge": "8 La at 3.14 to 3.37 Å"}, "lowest_mixture_of_other_formulas": [{"formula": "La4Ir3", "space_group": "I-43d", "share_of_atoms": 0.467, "formation_energy_eV_per_atom": -0.76, "structure_is_by_analogy": true}, {"formula": "La5IrGe2", "space_group": "Pnma", "share_of_atoms": 0.4, "formation_energy_eV_per_atom": -0.861, "structure_is_by_analogy": true}, {"formula": "La5Ir3", "space_group": "P4/ncc", "share_of_atoms": 0.133, "formation_energy_eV_per_atom": -0.729, "structure_is_from": "the Materials Project"}], "energy_above_that_mixture_meV_per_atom": 14}, "notes_on_the_results": {"notes": ["No lower state came from starting with parallel spins."]}, "run_times": {"relaxation_and_ground_state": ["The learned potential PET-MAD, first guess at the structure, which DFT may not use (20 atoms): 15 s on 4 vCPUs (AMD EPYC).", "Our DFT code, r²SCAN single point (20 atoms, 18 k-points, spin-polarised): 43 s on 4 vCPUs (AMD EPYC).", "Our DFT code, r²SCAN single point, 4 runs (20 atoms): from 9 s (60 k-points, light settings) to 32 s (144 k-points) on 16 vCPUs (AMD EPYC), summing to 86 s.", "Our DFT code, r²SCAN relaxation (20 atoms, 72 k-points, 7 steps): 41 s on 16 vCPUs (AMD EPYC).", "Our DFT code, r²SCAN single point with band energies (20 atoms, 84 k-points, bands at 148 k-points): 65 s on 16 vCPUs (AMD EPYC).", "Our DFT code, r²SCAN single point with density of states (20 atoms, 36 k-points, 288-point k-mesh for the density of states): 54 s on 16 vCPUs (AMD EPYC).", "Our DFT code, r²SCAN+SOC single point with density of states (20 atoms, 36 k-points, 288-point k-mesh for the density of states): 2.0 min on 16 vCPUs (AMD EPYC).", "Together these used 1.7 vCPU-hours."]}}